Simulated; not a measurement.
{"formula": "Sr2Co2P2N", "space_group": "C2/m", "property": "magnetocrystalline anisotropy and orbital moments", "method": {"name": "r²SCAN with spin–orbit coupling, in the projected form, by second variation, summed by tetrahedra", "program": "dft", "known_error": "On 20 ferromagnetic metals in our tests, given their measured structures and orders, it had the measured easy direction for 16 and the anisotropy constant within a factor of two for 10, but another order can reverse its sign. r²SCAN has no unique form for spins that can tilt. On 60 random magnets with small cells, in the DFT code but with smearing, older PAW data and coarser k-meshes, the spin–orbit part in its multicollinear form, which we trust less, differed from the projected form's by a median of 21%, and had the other sign for 6. In the projected form, second variation came within 10% of self-consistent runs for 56 of the 58 of those that had both."}, "notes": ["The anisotropy is for 0 K, and includes the dipolar energy. We haven't tested the orbital moments against measurements.", "The remaining notes are on the crystal's structure and ground state.", "r²SCAN can give a metal moments that are too large, or that the real one lacks, and can choose the wrong order.", "r²SCAN puts the magnetic metals Cr, Fe and Co too low in energy beside many of their compounds, so this crystal's energy above the hull may be too high."], "caution": "The crystal's structure or ground state is in some doubt; see the notes after the results.", "values": {"anisotropy_constant_MJ_per_m3": 0.051, "anisotropy_energy_meV_per_magnetic_atom": 0.019, "easy_axis": "b", "hard_axis": "[0.68 0 1]", "direction_is_clear_of_the_k_point_error": true, "orbital_moments_μB": {"spins along b": {"Co": 0.041, "P": 0.003}, "spins along [1 0 −2]": {"Co": 0.044, "P": 0.002}}}, "structure": {"cell": {"a": 10.977, "b": 3.802, "c": 6.958, "beta": 122.97}, "sites": [["Sr", "4i", 0.4439, 0, 0.6923], ["Co", "4i", 0.1816, 0, 0.0618], ["P", "4i", 0.1949, 0, 0.7535], ["N", "2a", 0, 0, 0]], "relaxed_in": "r²SCAN", "starting_structure": "a calculated one from the Alexandria database"}, "ground_state": {"method": "r²SCAN", "program": "dft", "energy_above_hull_meV_per_atom": 98, "magnetic_order": "antiferromagnetic"}, "notes_on_the_results": {"notes": ["In the calculated order, spins are parallel out to 2.83 Å, and opposed in all of the Co–Co pairs at 3.59 Å and in none at 3.80 Å. The real crystal's pattern can be another.", "Spin–orbit coupling is added to the collinear state by second variation. In r²SCAN the spin moments within atomic spheres are Co ±1.18, P ±0.04 μB.", "The easiest direction is b. Spins along [1 0 −2] cost 0.0194 meV per magnetic atom more, and along [0.68 0 1], the hardest, 0.1474. The barrier between the first two is K = 0.051 MJ/m³, to within about 0.004 from the k-points and how they are summed.", "In meV per magnetic atom, the energy along [1 0 −2] less that along b is made of +0.0054 from spin–orbit coupling in second variation with smearing, +0.0034 from removing the smearing and +0.0106 from the dipolar fields between the atoms (without a sample's shape). Half the change in each element's spin–orbit energy is Sr −0.0091, Co +0.0050, P +0.0067, N +0.0005. That splits what two elements cause together equally between them, and would add up to the first part if second order were exact. Here the shares add up to +0.0031, which is far from it, so they are at best a rough guide to which element causes the anisotropy.", "Orbital moments are means over a site's atoms, projected on orthogonalised (Löwdin) atomic orbitals, in second variation, and positive where parallel to the atom's spin.", "The dipolar part is summed over the spin density of the run without spin–orbit coupling. It leaves out each atom's field on itself, taking an atom to be all the points that lie nearest to it. With touching spheres as the atoms, it would be +0.0113 meV per magnetic atom, in place of +0.0106.", "In its projected form, r²SCAN sees the spin density only along the direction that is being tested, so a tilt of the spins away from that direction has no exchange field.", "The finest k-mesh has 1,800 points. The directions' energies are summed on it by tetrahedra, which have no smearing but converge more slowly with the k-mesh. The density, the spin and orbital moments and the elements' shares have a Gaussian smearing of 0.1 eV. The PAW data and the cutoff, of 561 eV, are the defaults of the DFT code.", "The remaining notes are on the crystal's structure and ground state.", "Against the structure on which the magnetic orders were first compared, the lowest one's relaxation strains the crystal by up to 1.4%."]}, "run_times": {"this_property": ["r²SCAN single point (14 atoms, 225 k-points, spin-polarised): 40 s on 8 vCPUs (Intel Xeon).", "NumPy and SciPy, dipolar sum over the spin density: 7 s on 8 vCPUs (Intel Xeon).", "r²SCAN single point with force-theorem magnetic anisotropy, continued from the converged state (14 atoms, 225 k-points, 1,800-point k-mesh for the non-self-consistent bands, spin-polarised): 12 min on 8 vCPUs (Intel Xeon).", "Together these used 99 vCPU-minutes."]}}